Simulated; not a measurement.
{"series": "A molecule breaks one of a surface atom's bonds (the etchant: PF₃; the proton's relay: none; the atom's end groups: F; the atom's bonds to the solid: 3; the kind of bond: one to the solid)", "what_changes": "the surface and its site", "about": "These values are gathered from the members' own records, and the series may have further members that aren't given here. A pair of members is compared in the methods that have both. The methods disagree on it if two put it in opposite orders, each by more than any stated margin, and it's otherwise too close to tell if one is within that margin. Signs are counted likewise. A percentage is null where the mean size is within the margin. Agreement between methods doesn't show that they're right.", "quantities": [{"quantity": "the barrier from the lowest earlier minimum on the surface to the saddle, in eV", "methods_and_checks": ["Plane-wave PAW DFT on slabs in VASP 6.6.1, with no zero-point terms. A learned potential proposed the structures, r²SCAN+rVV10 converged them, and any other method is a single point on those. Where 17 saddles from the same search were set against experiments, mostly for small molecules on silicon and metals, r²SCAN+rVV10's energy from the gas was off by 0.38 eV on average (70% of their mean size), and too low in 16. Against seven measured activation energies of eliminations from silanes, halodisilanes and germanes in the gas, r²SCAN+rVV10 with zero-point terms was off by 0.18 eV on average (8%), and missed our mark on the changes between like reactions (0.28 eV off, or about 100% of their mean size). On those molecules ωB97M-V (7%) and CCSD(T) (5%) met our marks. The highest step of one atom's removal didn't predict the measured activation energies of eight whole etches of Si and SiO₂, and missed our mark. Three of those, all by halogens or their atoms, had a stage for which no path to a stable product was found, and the other five were off by 0.8 eV on average (about 80%). These checks, and any counts of repeated searches, are from calculations in our DFT code, another code. The quickest 26 of 28 steps that were searched afresh in both codes had the same sort of outcome, though in one a search found only a part of the path. Their r²SCAN+rVV10 barriers and other energies differed by a mean 0.018 eV (under 2%), and by at most 0.05 eV but for two reaction energies (0.13 and 0.28 eV), whose searches probably found different products. The other 2 weren't compared. RPBE has no dispersion term, so can put a state that dispersion binds, as it does a large adsorbed molecule, far too high. The methods' agreement is therefore also counted without it. A value “on a cluster” is a hybrid's on the slab, corrected to the named method on a cluster that is cut from it, and so isn't independent of that hybrid's."], "members": [{"member": "amorphous SiO₂ with 4.1 OH per nm²; site 1; (*O)₃SiF; bond to *O (a back bond)", "note": "Its own record lists a doubt. It counts from a form of the surface 0.25 eV below the prepared one.", "r²SCAN+rVV10": 2.0, "CCSD(T) on a cluster": 2.31, "HSE06-D3(BJ)": 2.17, "rev-vdW-DF2": 1.86, "RPBE": 2.21, "ωB97M-V on a cluster": 2.11}, {"member": "α-cristobalite SiO₂(101) with 4.9 single silanols per nm²; site 1; (*O)₃SiF; bond to *O (a back bond)", "r²SCAN+rVV10": 2.05, "CCSD(T) on a cluster": 2.34, "HSE06-D3(BJ)": 2.23, "rev-vdW-DF2": 1.92, "RPBE": 2.35, "ωB97M-V on a cluster": 2.13}], "agreement": {"margin": 0.03, "all methods but CCSD(T) on a cluster and RPBE and ωB97M-V on a cluster": {"on_each_member's_sign": {"agree": 2, "disagree": 0}, "on_each_pair's_order": {"agree": 1, "disagree": 0}}, "all methods": {"on_each_member's_sign": {"agree": 2, "disagree": 0}, "on_each_pair's_order": {"agree": 0, "disagree": 0, "too_close_to_tell": 1}}, "HSE06-D3(BJ) against r²SCAN+rVV10": {"on_each_member's_sign": {"agree": 2, "disagree": 0}, "on_each_pair's_order": {"agree": 1, "disagree": 0}, "mean_difference": 0.175, "mean_absolute_difference_as_percent_of_the_mean_size": 8.6, "mean_absolute_difference_in_changes_between_members_as_percent_of_their_mean_size": 20.0}, "rev-vdW-DF2 against r²SCAN+rVV10": {"on_each_member's_sign": {"agree": 2, "disagree": 0}, "on_each_pair's_order": {"agree": 1, "disagree": 0}, "mean_difference": -0.135, "mean_absolute_difference_as_percent_of_the_mean_size": 6.7, "mean_absolute_difference_in_changes_between_members_as_percent_of_their_mean_size": 20.0}, "CCSD(T) on a cluster against r²SCAN+rVV10": {"on_each_member's_sign": {"agree": 2, "disagree": 0}, "on_each_pair's_order": {"agree": 0, "disagree": 0, "too_close_to_tell": 1}, "mean_difference": 0.3, "mean_absolute_difference_as_percent_of_the_mean_size": 14.8, "mean_absolute_difference_in_changes_between_members_as_percent_of_their_mean_size": 40.0}, "RPBE against r²SCAN+rVV10": {"on_each_member's_sign": {"agree": 2, "disagree": 0}, "on_each_pair's_order": {"agree": 1, "disagree": 0}, "mean_difference": 0.255, "mean_absolute_difference_as_percent_of_the_mean_size": 12.6, "mean_absolute_difference_in_changes_between_members_as_percent_of_their_mean_size": 180.0}, "ωB97M-V on a cluster against r²SCAN+rVV10": {"on_each_member's_sign": {"agree": 2, "disagree": 0}, "on_each_pair's_order": {"agree": 0, "disagree": 0, "too_close_to_tell": 1}, "mean_difference": 0.095, "mean_absolute_difference_as_percent_of_the_mean_size": 4.7, "mean_absolute_difference_in_changes_between_members_as_percent_of_their_mean_size": 60.0}}}, {"quantity": "the largest rise on the whole way from the reactants to the products, any desorption included, in eV", "methods_and_checks": ["Plane-wave PAW DFT on slabs in VASP 6.6.1, with no zero-point terms. A learned potential proposed the structures, r²SCAN+rVV10 converged them, and any other method is a single point on those. Where 17 saddles from the same search were set against experiments, mostly for small molecules on silicon and metals, r²SCAN+rVV10's energy from the gas was off by 0.38 eV on average (70% of their mean size), and too low in 16. Against seven measured activation energies of eliminations from silanes, halodisilanes and germanes in the gas, r²SCAN+rVV10 with zero-point terms was off by 0.18 eV on average (8%), and missed our mark on the changes between like reactions (0.28 eV off, or about 100% of their mean size). On those molecules ωB97M-V (7%) and CCSD(T) (5%) met our marks. The highest step of one atom's removal didn't predict the measured activation energies of eight whole etches of Si and SiO₂, and missed our mark. Three of those, all by halogens or their atoms, had a stage for which no path to a stable product was found, and the other five were off by 0.8 eV on average (about 80%). These checks, and any counts of repeated searches, are from calculations in our DFT code, another code. The quickest 26 of 28 steps that were searched afresh in both codes had the same sort of outcome, though in one a search found only a part of the path. Their r²SCAN+rVV10 barriers and other energies differed by a mean 0.018 eV (under 2%), and by at most 0.05 eV but for two reaction energies (0.13 and 0.28 eV), whose searches probably found different products. The other 2 weren't compared. RPBE has no dispersion term, so can put a state that dispersion binds, as it does a large adsorbed molecule, far too high. The methods' agreement is therefore also counted without it. A value “on a cluster” is a hybrid's on the slab, corrected to the named method on a cluster that is cut from it, and so isn't independent of that hybrid's."], "members": [{"member": "amorphous SiO₂ with 4.1 OH per nm²; site 1; (*O)₃SiF; bond to *O (a back bond)", "note": "Its own record lists a doubt. It counts from a form of the surface 0.25 eV below the prepared one.", "r²SCAN+rVV10": 2.0, "CCSD(T) on a cluster": 2.31, "HSE06-D3(BJ)": 2.17, "rev-vdW-DF2": 1.86, "RPBE": 2.5, "ωB97M-V on a cluster": 2.11}, {"member": "α-cristobalite SiO₂(101) with 4.9 single silanols per nm²; site 1; (*O)₃SiF; bond to *O (a back bond)", "r²SCAN+rVV10": 2.05, "CCSD(T) on a cluster": 2.34, "HSE06-D3(BJ)": 2.23, "rev-vdW-DF2": 1.92, "RPBE": 2.49, "ωB97M-V on a cluster": 2.13}], "agreement": {"margin": 0.03, "all methods but CCSD(T) on a cluster and RPBE and ωB97M-V on a cluster": {"on_each_member's_sign": {"agree": 2, "disagree": 0}, "on_each_pair's_order": {"agree": 1, "disagree": 0}}, "all methods": {"on_each_member's_sign": {"agree": 2, "disagree": 0}, "on_each_pair's_order": {"agree": 0, "disagree": 0, "too_close_to_tell": 1}}, "HSE06-D3(BJ) against r²SCAN+rVV10": {"on_each_member's_sign": {"agree": 2, "disagree": 0}, "on_each_pair's_order": {"agree": 1, "disagree": 0}, "mean_difference": 0.175, "mean_absolute_difference_as_percent_of_the_mean_size": 8.6, "mean_absolute_difference_in_changes_between_members_as_percent_of_their_mean_size": 20.0}, "rev-vdW-DF2 against r²SCAN+rVV10": {"on_each_member's_sign": {"agree": 2, "disagree": 0}, "on_each_pair's_order": {"agree": 1, "disagree": 0}, "mean_difference": -0.135, "mean_absolute_difference_as_percent_of_the_mean_size": 6.7, "mean_absolute_difference_in_changes_between_members_as_percent_of_their_mean_size": 20.0}, "CCSD(T) on a cluster against r²SCAN+rVV10": {"on_each_member's_sign": {"agree": 2, "disagree": 0}, "on_each_pair's_order": {"agree": 0, "disagree": 0, "too_close_to_tell": 1}, "mean_difference": 0.3, "mean_absolute_difference_as_percent_of_the_mean_size": 14.8, "mean_absolute_difference_in_changes_between_members_as_percent_of_their_mean_size": 40.0}, "RPBE against r²SCAN+rVV10": {"on_each_member's_sign": {"agree": 2, "disagree": 0}, "on_each_pair's_order": {"agree": 0, "disagree": 0, "too_close_to_tell": 1}, "mean_difference": 0.47, "mean_absolute_difference_as_percent_of_the_mean_size": 23.2, "mean_absolute_difference_in_changes_between_members_as_percent_of_their_mean_size": 120.0}, "ωB97M-V on a cluster against r²SCAN+rVV10": {"on_each_member's_sign": {"agree": 2, "disagree": 0}, "on_each_pair's_order": {"agree": 0, "disagree": 0, "too_close_to_tell": 1}, "mean_difference": 0.095, "mean_absolute_difference_as_percent_of_the_mean_size": 4.7, "mean_absolute_difference_in_changes_between_members_as_percent_of_their_mean_size": 60.0}}}, {"quantity": "the saddle's energy from the gas, in eV", "methods_and_checks": ["Plane-wave PAW DFT on slabs in VASP 6.6.1, with no zero-point terms. A learned potential proposed the structures, r²SCAN+rVV10 converged them, and any other method is a single point on those. Where 17 saddles from the same search were set against experiments, mostly for small molecules on silicon and metals, r²SCAN+rVV10's energy from the gas was off by 0.38 eV on average (70% of their mean size), and too low in 16. Against seven measured activation energies of eliminations from silanes, halodisilanes and germanes in the gas, r²SCAN+rVV10 with zero-point terms was off by 0.18 eV on average (8%), and missed our mark on the changes between like reactions (0.28 eV off, or about 100% of their mean size). On those molecules ωB97M-V (7%) and CCSD(T) (5%) met our marks. The highest step of one atom's removal didn't predict the measured activation energies of eight whole etches of Si and SiO₂, and missed our mark. Three of those, all by halogens or their atoms, had a stage for which no path to a stable product was found, and the other five were off by 0.8 eV on average (about 80%). These checks, and any counts of repeated searches, are from calculations in our DFT code, another code. The quickest 26 of 28 steps that were searched afresh in both codes had the same sort of outcome, though in one a search found only a part of the path. Their r²SCAN+rVV10 barriers and other energies differed by a mean 0.018 eV (under 2%), and by at most 0.05 eV but for two reaction energies (0.13 and 0.28 eV), whose searches probably found different products. The other 2 weren't compared. RPBE has no dispersion term, so can put a state that dispersion binds, as it does a large adsorbed molecule, far too high. The methods' agreement is therefore also counted without it. A value “on a cluster” is a hybrid's on the slab, corrected to the named method on a cluster that is cut from it, and so isn't independent of that hybrid's."], "members": [{"member": "amorphous SiO₂ with 4.1 OH per nm²; site 1; (*O)₃SiF; bond to *O (a back bond)", "note": "Its own record lists a doubt. It counts from a form of the surface 0.25 eV below the prepared one.", "r²SCAN+rVV10": 1.55, "CCSD(T) on a cluster": 1.88, "HSE06-D3(BJ)": 1.73, "rev-vdW-DF2": 1.49, "RPBE": 2.5, "ωB97M-V on a cluster": 1.67}, {"member": "α-cristobalite SiO₂(101) with 4.9 single silanols per nm²; site 1; (*O)₃SiF; bond to *O (a back bond)", "r²SCAN+rVV10": 1.74, "CCSD(T) on a cluster": 2.05, "HSE06-D3(BJ)": 1.92, "rev-vdW-DF2": 1.66, "RPBE": 2.49, "ωB97M-V on a cluster": 1.83}], "agreement": {"margin": 0.03, "all methods but CCSD(T) on a cluster and RPBE and ωB97M-V on a cluster": {"on_each_member's_sign": {"agree": 2, "disagree": 0}, "on_each_pair's_order": {"agree": 1, "disagree": 0}}, "all methods": {"on_each_member's_sign": {"agree": 2, "disagree": 0}, "on_each_pair's_order": {"agree": 0, "disagree": 0, "too_close_to_tell": 1}}, "HSE06-D3(BJ) against r²SCAN+rVV10": {"on_each_member's_sign": {"agree": 2, "disagree": 0}, "on_each_pair's_order": {"agree": 1, "disagree": 0}, "mean_difference": 0.18, "mean_absolute_difference_as_percent_of_the_mean_size": 10.9, "mean_absolute_difference_in_changes_between_members_as_percent_of_their_mean_size": 0.0}, "rev-vdW-DF2 against r²SCAN+rVV10": {"on_each_member's_sign": {"agree": 2, "disagree": 0}, "on_each_pair's_order": {"agree": 1, "disagree": 0}, "mean_difference": -0.07, "mean_absolute_difference_as_percent_of_the_mean_size": 4.3, "mean_absolute_difference_in_changes_between_members_as_percent_of_their_mean_size": 10.5}, "CCSD(T) on a cluster against r²SCAN+rVV10": {"on_each_member's_sign": {"agree": 2, "disagree": 0}, "on_each_pair's_order": {"agree": 1, "disagree": 0}, "mean_difference": 0.32, "mean_absolute_difference_as_percent_of_the_mean_size": 19.5, "mean_absolute_difference_in_changes_between_members_as_percent_of_their_mean_size": 10.5}, "RPBE against r²SCAN+rVV10": {"on_each_member's_sign": {"agree": 2, "disagree": 0}, "on_each_pair's_order": {"agree": 0, "disagree": 0, "too_close_to_tell": 1}, "mean_difference": 0.85, "mean_absolute_difference_as_percent_of_the_mean_size": 51.7, "mean_absolute_difference_in_changes_between_members_as_percent_of_their_mean_size": 105.3}, "ωB97M-V on a cluster against r²SCAN+rVV10": {"on_each_member's_sign": {"agree": 2, "disagree": 0}, "on_each_pair's_order": {"agree": 1, "disagree": 0}, "mean_difference": 0.105, "mean_absolute_difference_as_percent_of_the_mean_size": 6.4, "mean_absolute_difference_in_changes_between_members_as_percent_of_their_mean_size": 15.8}}}, {"quantity": "the adsorption energy, in eV", "methods_and_checks": ["Plane-wave PAW DFT on slabs in VASP 6.6.1, with no zero-point terms. A learned potential proposed the structures, r²SCAN+rVV10 converged them, and any other method is a single point on those. Where 17 saddles from the same search were set against experiments, mostly for small molecules on silicon and metals, r²SCAN+rVV10's energy from the gas was off by 0.38 eV on average (70% of their mean size), and too low in 16. Against seven measured activation energies of eliminations from silanes, halodisilanes and germanes in the gas, r²SCAN+rVV10 with zero-point terms was off by 0.18 eV on average (8%), and missed our mark on the changes between like reactions (0.28 eV off, or about 100% of their mean size). On those molecules ωB97M-V (7%) and CCSD(T) (5%) met our marks. The highest step of one atom's removal didn't predict the measured activation energies of eight whole etches of Si and SiO₂, and missed our mark. Three of those, all by halogens or their atoms, had a stage for which no path to a stable product was found, and the other five were off by 0.8 eV on average (about 80%). These checks, and any counts of repeated searches, are from calculations in our DFT code, another code. The quickest 26 of 28 steps that were searched afresh in both codes had the same sort of outcome, though in one a search found only a part of the path. Their r²SCAN+rVV10 barriers and other energies differed by a mean 0.018 eV (under 2%), and by at most 0.05 eV but for two reaction energies (0.13 and 0.28 eV), whose searches probably found different products. The other 2 weren't compared. RPBE has no dispersion term, so can put a state that dispersion binds, as it does a large adsorbed molecule, far too high. The methods' agreement is therefore also counted without it. A value “on a cluster” is a hybrid's on the slab, corrected to the named method on a cluster that is cut from it, and so isn't independent of that hybrid's."], "members": [{"member": "amorphous SiO₂ with 4.1 OH per nm²; site 1; (*O)₃SiF; bond to *O (a back bond)", "note": "Its own record lists a doubt. It counts from a form of the surface 0.25 eV below the prepared one.", "r²SCAN+rVV10": -0.44, "CCSD(T) on a cluster": -0.43, "HSE06-D3(BJ)": -0.44, "rev-vdW-DF2": -0.37, "RPBE": 0.28, "ωB97M-V on a cluster": -0.44}, {"member": "α-cristobalite SiO₂(101) with 4.9 single silanols per nm²; site 1; (*O)₃SiF; bond to *O (a back bond)", "r²SCAN+rVV10": -0.31, "CCSD(T) on a cluster": -0.29, "HSE06-D3(BJ)": -0.31, "rev-vdW-DF2": -0.26, "RPBE": 0.14, "ωB97M-V on a cluster": -0.3}], "agreement": {"margin": 0.03, "all methods but CCSD(T) on a cluster and RPBE and ωB97M-V on a cluster": {"on_each_member's_sign": {"agree": 2, "disagree": 0}, "on_each_pair's_order": {"agree": 1, "disagree": 0}}, "all methods": {"on_each_member's_sign": {"agree": 0, "disagree": 2}, "on_each_pair's_order": {"agree": 0, "disagree": 1}}, "HSE06-D3(BJ) against r²SCAN+rVV10": {"on_each_member's_sign": {"agree": 2, "disagree": 0}, "on_each_pair's_order": {"agree": 1, "disagree": 0}, "mean_difference": 0.0, "mean_absolute_difference_as_percent_of_the_mean_size": 0.0, "mean_absolute_difference_in_changes_between_members_as_percent_of_their_mean_size": 0.0}, "rev-vdW-DF2 against r²SCAN+rVV10": {"on_each_member's_sign": {"agree": 2, "disagree": 0}, "on_each_pair's_order": {"agree": 1, "disagree": 0}, "mean_difference": 0.06, "mean_absolute_difference_as_percent_of_the_mean_size": 16.0, "mean_absolute_difference_in_changes_between_members_as_percent_of_their_mean_size": 15.4}, "CCSD(T) on a cluster against r²SCAN+rVV10": {"on_each_member's_sign": {"agree": 2, "disagree": 0}, "on_each_pair's_order": {"agree": 1, "disagree": 0}, "mean_difference": 0.015, "mean_absolute_difference_as_percent_of_the_mean_size": 4.0, "mean_absolute_difference_in_changes_between_members_as_percent_of_their_mean_size": 7.7}, "RPBE against r²SCAN+rVV10": {"on_each_member's_sign": {"agree": 0, "disagree": 2}, "on_each_pair's_order": {"agree": 0, "disagree": 1}, "mean_difference": 0.585, "mean_absolute_difference_as_percent_of_the_mean_size": 156.0, "mean_absolute_difference_in_changes_between_members_as_percent_of_their_mean_size": 207.7}, "ωB97M-V on a cluster against r²SCAN+rVV10": {"on_each_member's_sign": {"agree": 2, "disagree": 0}, "on_each_pair's_order": {"agree": 1, "disagree": 0}, "mean_difference": 0.005, "mean_absolute_difference_as_percent_of_the_mean_size": 1.3, "mean_absolute_difference_in_changes_between_members_as_percent_of_their_mean_size": 7.7}}}, {"quantity": "the reaction energy, in eV", "methods_and_checks": ["Plane-wave PAW DFT on slabs in VASP 6.6.1, with no zero-point terms. A learned potential proposed the structures, r²SCAN+rVV10 converged them, and any other method is a single point on those. Where 17 saddles from the same search were set against experiments, mostly for small molecules on silicon and metals, r²SCAN+rVV10's energy from the gas was off by 0.38 eV on average (70% of their mean size), and too low in 16. Against seven measured activation energies of eliminations from silanes, halodisilanes and germanes in the gas, r²SCAN+rVV10 with zero-point terms was off by 0.18 eV on average (8%), and missed our mark on the changes between like reactions (0.28 eV off, or about 100% of their mean size). On those molecules ωB97M-V (7%) and CCSD(T) (5%) met our marks. The highest step of one atom's removal didn't predict the measured activation energies of eight whole etches of Si and SiO₂, and missed our mark. Three of those, all by halogens or their atoms, had a stage for which no path to a stable product was found, and the other five were off by 0.8 eV on average (about 80%). These checks, and any counts of repeated searches, are from calculations in our DFT code, another code. The quickest 26 of 28 steps that were searched afresh in both codes had the same sort of outcome, though in one a search found only a part of the path. Their r²SCAN+rVV10 barriers and other energies differed by a mean 0.018 eV (under 2%), and by at most 0.05 eV but for two reaction energies (0.13 and 0.28 eV), whose searches probably found different products. The other 2 weren't compared. RPBE has no dispersion term, so can put a state that dispersion binds, as it does a large adsorbed molecule, far too high. The methods' agreement is therefore also counted without it. A value “on a cluster” is a hybrid's on the slab, corrected to the named method on a cluster that is cut from it, and so isn't independent of that hybrid's."], "members": [{"member": "amorphous SiO₂ with 4.1 OH per nm²; site 1; (*O)₃SiF; bond to *O (a back bond)", "note": "Its own record lists a doubt. It counts from a form of the surface 0.25 eV below the prepared one.", "r²SCAN+rVV10": -1.29, "CCSD(T) on a cluster": -1.3, "HSE06-D3(BJ)": -1.3, "rev-vdW-DF2": -1.18, "RPBE": -0.7, "ωB97M-V on a cluster": -1.26}, {"member": "α-cristobalite SiO₂(101) with 4.9 single silanols per nm²; site 1; (*O)₃SiF; bond to *O (a back bond)", "r²SCAN+rVV10": 0.4, "CCSD(T) on a cluster": 0.53, "HSE06-D3(BJ)": 0.54, "rev-vdW-DF2": 0.62, "RPBE": 1.55, "ωB97M-V on a cluster": 0.52}], "agreement": {"margin": 0.03, "all methods but CCSD(T) on a cluster and RPBE and ωB97M-V on a cluster": {"on_each_member's_sign": {"agree": 2, "disagree": 0}, "on_each_pair's_order": {"agree": 1, "disagree": 0}}, "all methods": {"on_each_member's_sign": {"agree": 2, "disagree": 0}, "on_each_pair's_order": {"agree": 1, "disagree": 0}}, "HSE06-D3(BJ) against r²SCAN+rVV10": {"on_each_member's_sign": {"agree": 2, "disagree": 0}, "on_each_pair's_order": {"agree": 1, "disagree": 0}, "mean_difference": 0.065, "mean_absolute_difference_as_percent_of_the_mean_size": 8.9, "mean_absolute_difference_in_changes_between_members_as_percent_of_their_mean_size": 8.9}, "rev-vdW-DF2 against r²SCAN+rVV10": {"on_each_member's_sign": {"agree": 2, "disagree": 0}, "on_each_pair's_order": {"agree": 1, "disagree": 0}, "mean_difference": 0.165, "mean_absolute_difference_as_percent_of_the_mean_size": 19.5, "mean_absolute_difference_in_changes_between_members_as_percent_of_their_mean_size": 6.5}, "CCSD(T) on a cluster against r²SCAN+rVV10": {"on_each_member's_sign": {"agree": 2, "disagree": 0}, "on_each_pair's_order": {"agree": 1, "disagree": 0}, "mean_difference": 0.06, "mean_absolute_difference_as_percent_of_the_mean_size": 8.3, "mean_absolute_difference_in_changes_between_members_as_percent_of_their_mean_size": 8.3}, "RPBE against r²SCAN+rVV10": {"on_each_member's_sign": {"agree": 2, "disagree": 0}, "on_each_pair's_order": {"agree": 1, "disagree": 0}, "mean_difference": 0.87, "mean_absolute_difference_as_percent_of_the_mean_size": 103.0, "mean_absolute_difference_in_changes_between_members_as_percent_of_their_mean_size": 33.1}, "ωB97M-V on a cluster against r²SCAN+rVV10": {"on_each_member's_sign": {"agree": 2, "disagree": 0}, "on_each_pair's_order": {"agree": 1, "disagree": 0}, "mean_difference": 0.075, "mean_absolute_difference_as_percent_of_the_mean_size": 8.9, "mean_absolute_difference_in_changes_between_members_as_percent_of_their_mean_size": 5.3}}}]}